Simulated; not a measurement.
{"subject": "A step of wet etching: the Si–Ge bond of SiH₂(GeH₃)–GeH₃, attacked in water by F⁻, with 3 further water molecules", "context": "The cluster is a free molecule that stands for one site of SiGe, with no lattice to hold it. The etchant is met in ammonium fluoride and buffered HF. Clusters and etchants are crossed systematically, so this needn't be a workable etch, and one step's rate isn't a film's etch rate.", "cluster_smiles": "[GeH3][SiH2:1][GeH3:2]", "etchant_smiles": "[F-:3]", "numbered_atoms": "1 is the centre, 2 leaves it, and 3 or an atom like it attacks. Protons on N, O, S and halogens are free to move, so the names are of the starting forms.", "total_charge": -1, "method": {"search": "A learned potential (OrbMol-v2), with a correction for the solvent that we fitted to DFT, searched at random for the complexes, intermediates and saddles, with protons passing directly or by way of the other molecules. It kept only paths on which the named etchant breaks the named bond, though a water may bind the centre too, and which leave the cluster's other bonds whole. So an attack by another of the molecules, on another bond or on a capping group may be faster. Most of that search ran on a quicker network that we taught to copy the potential, which then refined the lowest. All structures are closed shells, so no path by way of radicals, or of the solid's own electrons and holes, was searched.", "structures_and_vibrations": "B3LYP-D4 in PySCF, in a C-PCM continuum of water with SMD's radii (but at least 2 Å for metals), then converged the lowest candidates, followed each saddle downhill to both its ends by relaxations in short steps, and gave the vibrations, by differences of its forces. Its basis is def2-SVP on H to F, and def2-TZVP on heavier atoms without the main groups' f functions, with diffuse functions on N, chalcogens and halogens. Every structure, vibration and energy here is from DFT or beyond. ", "energies": "Final energies are single points by PySCF, in the def2-TZVPD basis with density fitting, in SMD's continuum of water at 25 °C, with SMD18's radii for Br and I and at least 2 Å for each metal. Elements past Kr have def2's scalar-relativistic core potentials, and there is no other relativity, no spin–orbit coupling and no counterpoise correction. The second continuum is C-PCM, with 1.2 times the van der Waals radii (1.32 Å for H, and at least 2.4 Å for metals) and no surface tensions. The values in a vacuum are on the same structures. There most ions with two or more negative charges don't bind their last electrons, which only the basis holds in. CCSD(T) is a composite estimate of its basis limit in a vacuum, with ωB97M-V's solvation energy added: Hartree–Fock in quadruple zeta, MP2's correlation extrapolated from triple and quadruple zeta (both by PySCF), and Psi4's DLPNO-CCSD(T) less its local MP2 in triple zeta, with its normal cut-offs, but for a tight one on pairs and looser ones on triples. The bases are jun-cc-pV(n+d)Z for H, B to F and Al to Cl, cc-pwCVnZ for the d block, and aug-cc-pwCVnZ less its highest diffuse shell for the heavier p block, with core potentials from Cu on. The d block's outer cores and the heavier p block's d shells are correlated, and other cores are frozen. On 14 small reactions of ours, the local approximation was 0.014 eV (0.6% of their mean size) from canonical CCSD(T) on average, and at most 0.04 eV (3%), and bound every complex a little too weakly.", "charges_and_bond_orders": "Charges, Wiberg's bond orders (both in intrinsic atomic orbitals) and frontier levels are ωB97M-V's in SMD. Atoms are numbered by their lines in that point's own structure, and angles are in degrees.", "free_energies": "A free energy adds to each method's energy the zero-point and thermal terms of a rigid rotor and harmonic oscillator, with Grimme's free-rotor entropy for soft modes, at 1 mol/L. Each state is the lowest arrangement that was found for it, with no symmetry number or entropy of conformers, so values are for one bond. Changes of conformer and of hydrogen bonds, the moves of protons away from an intermediate's centre or within the reactants' and products' complexes, and a metal's uptake of water are all taken to be fast.", "barriers_and_rates": "The barrier is the largest rise in free energy along the path, from the separate reactants, their complex, or any intermediate that is reached before that rise's top. B3LYP-D4, with estimated thermal terms, judges which minima off the path are so reached. But where such a minimum seemed deep enough to raise the barrier, and its way in lay within about 30 kJ/mol of that top, ωB97M-V at 25 °C settles it for all methods. Every method's barrier is along the path that is lowest by ωB97M-V, which needn't be its own lowest. Rates are Eyring's, with no tunnelling or recrossing. The continuum is that of pure water at 25 °C at every temperature, which is a rough stand-in for a hot or concentrated bath, and its own entropy is counted in the energy. Bringing molecules together costs a gas's entropy here, so a barrier from the separate reactants probably grows too fast with temperature, by roughly 15 kJ/mol in 100 K, and these rates give no reliable activation energy."}, "known_errors": "These calculations missed their check against measurements, in every method. On 31 measured rates of molecules in water, ωB97M-V's barriers are 13 kJ/mol (17%) off on average, which is over a hundredfold in rate. It orders 49 of 53 clearly different pairs of molecules' rates rightly, but its differences are about as far off as the measured ones are large. Against 19 etch rates of Si, Ge and their compounds, each taken as one site's barrier, it's 27 kJ/mol (30%) off, and orders only 16 of 21 clear pairs rightly, so it doesn't predict selectivities. Its 22 activation energies are 30 kJ/mol (51%) too low on average. No molecule tested an oxidation, fluoride's attack on Si, or any bond of Si or Ge but Si–O, and nothing tested HfO₂, ZrO₂, a low-k film or any III–V compound but AlN. For bonds of Ge, ωB97M-V rightly makes SiGe slower than Si in TMAH, but with a barrier 40 kJ/mol (46%) too high. That of Ge in H₂O₂ is 57 (83%) too high, which wrongly makes it slower than Si there, though it really etches far faster. In our own tests, three new searches in place of the one, with an earlier and less thorough way of following them up, moved 102 barriers by 4 kJ/mol (6%) on average, 13 of them by over 10, and by at most 26. Converging and vibrating the structures again in a triple-zeta basis on every atom moved 21 smaller cases' barriers by 1.2 kJ/mol (1.4%) on average, and by at most 4. The forces leave out the grid's response. Adding it, on a finer grid, moved 34 structures' free energies by 0.3 kJ/mol on average (0.4% of a typical barrier), and by at most 3.", "separate_reactants": {"about": "The zero of every level is the cluster alone at 1 mol/L, and the etchant together with its waters at 1 mol/L, each in the continuum.", "cluster": {"centre": "Si2", "centre's_charge": 0.28, "centre's_neighbours": [{"atoms": "Si2–Ge3", "group": "GeH₃, which leaves", "length_ang": 2.39, "bond_order": 1.0, "charge": 0.23}, {"atoms": "Si2–Ge1", "group": "GeH₃", "length_ang": 2.391, "bond_order": 1.0, "charge": 0.23, "angle_from_the_leaving_atom": 111}, {"atoms": "Si2–H7", "group": "H", "length_ang": 1.488, "bond_order": 0.96, "charge": -0.12, "angle_from_the_leaving_atom": 110}, {"atoms": "Si2–H8", "group": "H", "length_ang": 1.488, "bond_order": 0.96, "charge": -0.12, "angle_from_the_leaving_atom": 109}], "highest_filled_eV": -9.557, "lowest_empty_eV": 1.316}, "etchant_with_its_waters": {"molecules": "F⁻ + 3 H₂O", "highest_filled_eV": -11.043, "imaginary_modes_counted_as_real_per_cm": ["44i"]}}, "mechanism": "associative: the centre takes a new group, and the bond breaks afterwards", "lowest_path_found": [{"point": "the reactants' complex", "molecules": "Ge₂SiH₈ + F⁻ + 3 H₂O", "free_energy_at_25_C_kJ_per_mol": {"ωB97M-V": 34.7, "PBE0-D3(BJ)": 34.1, "r²SCAN-D4": 34.0, "LC-ωPBE-D3(BJ)": 34.8, "CCSD(T)": 36.6, "ωB97M-V in C-PCM": 45.0}, "energy_without_thermal_terms_by_ωB97M-V_kJ_per_mol": -21.8, "centre": "Si2", "centre's_charge": 0.28, "centre's_neighbours": [{"atoms": "Si2–Ge3", "group": "GeH₃, which leaves", "length_ang": 2.389, "bond_order": 1.0, "charge": 0.23}, {"atoms": "Si2–Ge1", "group": "GeH₃", "length_ang": 2.389, "bond_order": 1.0, "charge": 0.23, "angle_from_the_leaving_atom": 111}, {"atoms": "Si2–H11", "group": "H", "length_ang": 1.486, "bond_order": 0.96, "charge": -0.12, "angle_from_the_leaving_atom": 110}, {"atoms": "Si2–H12", "group": "H", "length_ang": 1.489, "bond_order": 0.96, "charge": -0.12, "angle_from_the_leaving_atom": 108}]}, {"point": "saddle 1", "what": "Between the two ends of its descents, Si2–F4 forms.", "unstable_mode_per_cm": "95i", "that_mode_mostly_changes": ["Si2–F4"], "free_energy_at_25_C_kJ_per_mol": {"ωB97M-V": 55.6, "PBE0-D3(BJ)": 60.5, "r²SCAN-D4": 55.0, "LC-ωPBE-D3(BJ)": 66.1, "CCSD(T)": 62.0, "ωB97M-V in C-PCM": 49.5}, "energy_without_thermal_terms_by_ωB97M-V_kJ_per_mol": -10.1, "centre": "Si2", "centre's_charge": 0.48, "centre's_neighbours": [{"atoms": "Si2–Ge3", "group": "GeH₃, which leaves", "length_ang": 2.458, "bond_order": 0.87, "charge": 0.09}, {"atoms": "Si2–Ge1", "group": "GeH₃", "length_ang": 2.392, "bond_order": 0.97, "charge": 0.2, "angle_from_the_leaving_atom": 99}, {"atoms": "Si2–F4", "group": "F", "length_ang": 2.135, "bond_order": 0.18, "charge": -0.67, "hydrogen_bonds_accepted": 2, "angle_from_the_leaving_atom": 178}, {"atoms": "Si2–H11", "group": "H", "length_ang": 1.484, "bond_order": 0.93, "charge": -0.14, "angle_from_the_leaving_atom": 97}, {"atoms": "Si2–H12", "group": "H", "length_ang": 1.484, "bond_order": 0.93, "charge": -0.15, "angle_from_the_leaving_atom": 97}]}, {"point": "intermediate 1", "what": "an adduct", "molecules": "Ge₂SiH₈F⁻ + 3 H₂O", "free_energy_at_25_C_kJ_per_mol": {"ωB97M-V": 48.2, "PBE0-D3(BJ)": 52.8, "r²SCAN-D4": 47.3, "LC-ωPBE-D3(BJ)": 60.3, "CCSD(T)": 52.4, "ωB97M-V in C-PCM": 41.3}, "energy_without_thermal_terms_by_ωB97M-V_kJ_per_mol": -14.6, "centre": "Si2", "centre's_charge": 0.55, "centre's_neighbours": [{"atoms": "Si2–Ge3", "group": "GeH₃, which leaves", "length_ang": 2.506, "bond_order": 0.81, "charge": 0.04}, {"atoms": "Si2–Ge1", "group": "GeH₃", "length_ang": 2.393, "bond_order": 0.97, "charge": 0.17, "angle_from_the_leaving_atom": 94}, {"atoms": "Si2–F4", "group": "F", "length_ang": 1.948, "bond_order": 0.26, "charge": -0.65, "hydrogen_bonds_accepted": 2, "angle_from_the_leaving_atom": 177}, {"atoms": "Si2–H11", "group": "H", "length_ang": 1.487, "bond_order": 0.92, "charge": -0.16, "angle_from_the_leaving_atom": 93}, {"atoms": "Si2–H12", "group": "H", "length_ang": 1.487, "bond_order": 0.92, "charge": -0.16, "angle_from_the_leaving_atom": 93}]}, {"point": "held point 1", "what": "No lower saddle was found for this part, in which Si2–Ge3 breaks. In its place this is the structure relaxed with Si2–Ge3 held apart, from which DFT falls to the bonded side when it's let go.", "force_left_on_that_bond_eV_per_ang": 0.09, "free_energy_at_25_C_kJ_per_mol": {"ωB97M-V": 70.0, "PBE0-D3(BJ)": 83.5, "r²SCAN-D4": 77.7, "LC-ωPBE-D3(BJ)": 96.6, "CCSD(T)": 76.9, "ωB97M-V in C-PCM": 68.1}, "energy_without_thermal_terms_by_ωB97M-V_kJ_per_mol": 12.8, "centre": "Si2", "centre's_charge": 0.92, "centre's_neighbours": [{"atoms": "Si2–Ge3", "group": "GeH₃, which leaves", "length_ang": 3.907, "bond_order": 0.05, "charge": -0.41}, {"atoms": "Si2–Ge1", "group": "GeH₃", "length_ang": 2.393, "bond_order": 0.97, "charge": 0.19, "angle_from_the_leaving_atom": 75}, {"atoms": "Si2–F4", "group": "F", "length_ang": 1.647, "bond_order": 0.59, "charge": -0.6, "hydrogen_bonds_accepted": 0, "angle_from_the_leaving_atom": 172}, {"atoms": "Si2–H11", "group": "H", "length_ang": 1.477, "bond_order": 0.92, "charge": -0.16, "angle_from_the_leaving_atom": 81}, {"atoms": "Si2–H12", "group": "H", "length_ang": 1.481, "bond_order": 0.92, "charge": -0.16, "angle_from_the_leaving_atom": 67}]}, {"point": "intermediate 2", "what": "an intermediate with the bond broken and a new group on the centre", "molecules": "GeSiH₅F + GeH₃⁻ + 3 H₂O", "free_energy_at_25_C_kJ_per_mol": {"ωB97M-V": 68.1, "PBE0-D3(BJ)": 78.2, "r²SCAN-D4": 73.6, "LC-ωPBE-D3(BJ)": 96.0, "CCSD(T)": 73.4, "ωB97M-V in C-PCM": 63.6}, "energy_without_thermal_terms_by_ωB97M-V_kJ_per_mol": 9.4, "centre": "Si2", "centre's_charge": 0.86, "centre's_neighbours": [{"atoms": "Si2–Ge3", "group": "GeH₃, which leaves", "length_ang": 3.613, "bond_order": 0.07, "charge": -0.32}, {"atoms": "Si2–Ge1", "group": "GeH₃", "length_ang": 2.386, "bond_order": 0.97, "charge": 0.19, "angle_from_the_leaving_atom": 79}, {"atoms": "Si2–F4", "group": "F", "length_ang": 1.68, "bond_order": 0.53, "charge": -0.61, "hydrogen_bonds_accepted": 1, "angle_from_the_leaving_atom": 166}, {"atoms": "Si2–H11", "group": "H", "length_ang": 1.476, "bond_order": 0.92, "charge": -0.16, "angle_from_the_leaving_atom": 66}, {"atoms": "Si2–H12", "group": "H", "length_ang": 1.48, "bond_order": 0.92, "charge": -0.15, "angle_from_the_leaving_atom": 90}]}, {"point": "held point 2", "what": "No lower saddle was found for this part, in which Si2–O6 forms. In its place this is the structure relaxed with Si2–O6 held apart, from which DFT falls to the bonded side when it's let go.", "force_left_on_that_bond_eV_per_ang": 0.08, "free_energy_at_25_C_kJ_per_mol": {"ωB97M-V": 73.0, "PBE0-D3(BJ)": 85.7, "r²SCAN-D4": 78.8, "LC-ωPBE-D3(BJ)": 101.3, "CCSD(T)": 77.8, "ωB97M-V in C-PCM": 67.8}, "energy_without_thermal_terms_by_ωB97M-V_kJ_per_mol": 16.0, "centre": "Si2", "centre's_charge": 0.94, "centre's_neighbours": [{"atoms": "Si2–Ge3", "group": "GeH₃, which leaves", "length_ang": 5.741, "bond_order": 0, "charge": -0.4}, {"atoms": "Si2–Ge1", "group": "GeH₃", "length_ang": 2.39, "bond_order": 0.97, "charge": 0.19, "angle_from_the_leaving_atom": 49}, {"atoms": "Si2–F4", "group": "F", "length_ang": 1.646, "bond_order": 0.59, "charge": -0.6, "hydrogen_bonds_accepted": 0, "angle_from_the_leaving_atom": 150}, {"atoms": "Si2–O6", "group": "OH₂", "length_ang": 3.367, "bond_order": 0.03, "charge": -0.83, "hydrogen_bonds_accepted": 0, "angle_from_the_leaving_atom": 40}, {"atoms": "Si2–H11", "group": "H", "length_ang": 1.48, "bond_order": 0.92, "charge": -0.16, "angle_from_the_leaving_atom": 102}, {"atoms": "Si2–H12", "group": "H", "length_ang": 1.481, "bond_order": 0.92, "charge": -0.16, "angle_from_the_leaving_atom": 76}]}, {"point": "intermediate 3", "what": "an intermediate with the bond broken and a new group on the centre", "molecules": "GeSiH₇OF + GeH₃⁻ + 2 H₂O", "free_energy_at_25_C_kJ_per_mol": {"ωB97M-V": 65.7, "PBE0-D3(BJ)": 77.3, "r²SCAN-D4": 70.3, "LC-ωPBE-D3(BJ)": 92.5, "CCSD(T)": 75.5, "ωB97M-V in C-PCM": 55.7}, "energy_without_thermal_terms_by_ωB97M-V_kJ_per_mol": 2.4, "centre": "Si2", "centre's_charge": 0.94, "centre's_neighbours": [{"atoms": "Si2–Ge3", "group": "GeH₃, which leaves", "length_ang": 4.613, "bond_order": 0, "charge": -0.4}, {"atoms": "Si2–Ge1", "group": "GeH₃", "length_ang": 2.392, "bond_order": 0.96, "charge": 0.18, "angle_from_the_leaving_atom": 71}, {"atoms": "Si2–F4", "group": "F", "length_ang": 1.699, "bond_order": 0.49, "charge": -0.65, "hydrogen_bonds_accepted": 0, "angle_from_the_leaving_atom": 137}, {"atoms": "Si2–O6", "group": "OH₂", "length_ang": 2.22, "bond_order": 0.25, "charge": -0.73, "hydrogen_bonds_accepted": 0, "angle_from_the_leaving_atom": 45}, {"atoms": "Si2–H11", "group": "H", "length_ang": 1.477, "bond_order": 0.91, "charge": -0.17, "angle_from_the_leaving_atom": 58}, {"atoms": "Si2–H12", "group": "H", "length_ang": 1.478, "bond_order": 0.91, "charge": -0.18, "angle_from_the_leaving_atom": 124}], "imaginary_modes_counted_as_real_per_cm": ["16i"]}, {"point": "saddle 2", "what": "Between the two ends of its descents, H18 moves from O6 to Ge3.", "unstable_mode_per_cm": "1262i", "that_mode_mostly_changes": ["O6–H18", "Ge3–H18"], "free_energy_at_25_C_kJ_per_mol": {"ωB97M-V": 77.5, "PBE0-D3(BJ)": 87.0, "r²SCAN-D4": 73.0, "LC-ωPBE-D3(BJ)": 95.7, "CCSD(T)": 89.4, "ωB97M-V in C-PCM": 69.3}, "energy_without_thermal_terms_by_ωB97M-V_kJ_per_mol": 25.7, "centre": "Si2", "centre's_charge": 0.93, "centre's_neighbours": [{"atoms": "Si2–Ge3", "group": "GeH₃, which leaves", "length_ang": 4.232, "bond_order": 0, "charge": -0.12}, {"atoms": "Si2–Ge1", "group": "GeH₃", "length_ang": 2.401, "bond_order": 0.94, "charge": 0.14, "angle_from_the_leaving_atom": 71}, {"atoms": "Si2–F4", "group": "F", "length_ang": 1.791, "bond_order": 0.4, "charge": -0.65, "hydrogen_bonds_accepted": 1, "angle_from_the_leaving_atom": 138}, {"atoms": "Si2–O6", "group": "OH₂", "length_ang": 1.923, "bond_order": 0.41, "charge": -0.79, "hydrogen_bonds_accepted": 0, "angle_from_the_leaving_atom": 43}, {"atoms": "Si2–H11", "group": "H", "length_ang": 1.481, "bond_order": 0.9, "charge": -0.19, "angle_from_the_leaving_atom": 67}, {"atoms": "Si2–H12", "group": "H", "length_ang": 1.483, "bond_order": 0.91, "charge": -0.18, "angle_from_the_leaving_atom": 131}], "other_changing_bonds": [{"atoms": "Ge3–H18", "length_ang": 1.86, "bond_order": 0.54}, {"atoms": "O6–H18", "length_ang": 1.245, "bond_order": 0.39}]}, {"point": "the products' complex", "molecules": "GeSiH₆OF⁻ + GeH₄ + 2 H₂O", "free_energy_at_25_C_kJ_per_mol": {"ωB97M-V": -17.1, "PBE0-D3(BJ)": 6.7, "r²SCAN-D4": -5.7, "LC-ωPBE-D3(BJ)": -4.7, "CCSD(T)": -6.2, "ωB97M-V in C-PCM": -16.8}, "energy_without_thermal_terms_by_ωB97M-V_kJ_per_mol": -74.1, "centre": "Si2", "centre's_charge": 0.96, "centre's_neighbours": [{"atoms": "Si2–Ge3", "group": "GeH₄, which leaves", "length_ang": 4.116, "bond_order": 0, "charge": 0.39}, {"atoms": "Si2–Ge1", "group": "GeH₃", "length_ang": 2.407, "bond_order": 0.92, "charge": 0.11}, {"atoms": "Si2–F4", "group": "F", "length_ang": 1.856, "bond_order": 0.36, "charge": -0.67, "hydrogen_bonds_accepted": 1}, {"atoms": "Si2–O5", "group": "OH", "length_ang": 1.801, "bond_order": 0.53, "charge": -0.92, "hydrogen_bonds_accepted": 1}, {"atoms": "Si2–H11", "group": "H", "length_ang": 1.486, "bond_order": 0.9, "charge": -0.19}, {"atoms": "Si2–H12", "group": "H", "length_ang": 1.49, "bond_order": 0.89, "charge": -0.2}]}], "barrier": {"at_25_C_kJ_per_mol": {"ωB97M-V": 77.5, "PBE0-D3(BJ)": 87.0, "r²SCAN-D4": 78.8, "LC-ωPBE-D3(BJ)": 101.3, "CCSD(T)": 89.4, "ωB97M-V in C-PCM": 69.3}, "range_over_the_methods_kJ_per_mol": 32.0, "that_range_as_percent_of_ωB97M-V's_barrier": 41, "by_ωB97M-V_it_runs": "from the separate reactants to saddle 2", "its_parts_by_ωB97M-V_kJ_per_mol": {"energy_in_a_vacuum": -51.7, "the_continuum": 77.4, "zero_point_energy": -4.6, "thermal_enthalpy": -1.3, "minus_T_times_entropy": 57.8}, "the_same_rise_by_the_structures'_B3LYP-D4_kJ_per_mol": 102.0}, "rates": [{"celsius": 25, "barrier_by_ωB97M-V_kJ_per_mol": 77.5, "log10_of_the_rate_per_second_with_1_mol_per_L_of_etchant": {"ωB97M-V": -0.8, "PBE0-D3(BJ)": -2.4, "r²SCAN-D4": -1.0, "LC-ωPBE-D3(BJ)": -5.0, "CCSD(T)": -2.9, "ωB97M-V in C-PCM": 0.6}, "log10_of_the_dilute_rate_constant_from_the_separate_reactants_by_ωB97M-V_L_per_mol_s": -0.8}, {"celsius": 80, "barrier_by_ωB97M-V_kJ_per_mol": 87.8, "log10_of_the_rate_per_second_with_1_mol_per_L_of_etchant": {"ωB97M-V": -0.1, "PBE0-D3(BJ)": -1.5, "r²SCAN-D4": -0.2, "LC-ωPBE-D3(BJ)": -3.6, "CCSD(T)": -1.9, "ωB97M-V in C-PCM": 1.1}}], "another_path": {"mechanism": "associative: the centre takes a new group, and the bond breaks afterwards", "points": ["the reactants' complex", "saddle 1", "intermediate 1", "held point 1", "intermediate 2", {"point": "saddle 3", "what": "Between the two ends of its descents, Si2–O6 forms and H18 moves from O6 to Ge3.", "unstable_mode_per_cm": "1244i", "that_mode_mostly_changes": ["O6–H18", "Ge3–H18"], "free_energy_at_25_C_kJ_per_mol": {"ωB97M-V": 83.5, "PBE0-D3(BJ)": 90.9, "r²SCAN-D4": 77.9, "LC-ωPBE-D3(BJ)": 102.6, "CCSD(T)": 93.3, "ωB97M-V in C-PCM": 74.0}, "energy_without_thermal_terms_by_ωB97M-V_kJ_per_mol": 30.5, "centre": "Si2", "centre's_charge": 0.94, "centre's_neighbours": [{"atoms": "Si2–Ge3", "group": "GeH₃, which leaves", "length_ang": 4.281, "bond_order": 0, "charge": -0.12}, {"atoms": "Si2–Ge1", "group": "GeH₃", "length_ang": 2.395, "bond_order": 0.95, "charge": 0.16, "angle_from_the_leaving_atom": 128}, {"atoms": "Si2–F4", "group": "F", "length_ang": 1.736, "bond_order": 0.45, "charge": -0.68, "hydrogen_bonds_accepted": 0, "angle_from_the_leaving_atom": 136}, {"atoms": "Si2–O6", "group": "OH₂", "length_ang": 2.009, "bond_order": 0.36, "charge": -0.76, "hydrogen_bonds_accepted": 1, "angle_from_the_leaving_atom": 42}, {"atoms": "Si2–H11", "group": "H", "length_ang": 1.483, "bond_order": 0.9, "charge": -0.19, "angle_from_the_leaving_atom": 76}, {"atoms": "Si2–H12", "group": "H", "length_ang": 1.481, "bond_order": 0.9, "charge": -0.19, "angle_from_the_leaving_atom": 58}], "other_changing_bonds": [{"atoms": "Ge3–H18", "length_ang": 1.858, "bond_order": 0.54}, {"atoms": "O6–H18", "length_ang": 1.243, "bond_order": 0.39}]}, "the products' complex"], "barrier_at_25_C_kJ_per_mol": {"ωB97M-V": 83.5, "PBE0-D3(BJ)": 90.9, "r²SCAN-D4": 77.9, "LC-ωPBE-D3(BJ)": 102.6, "CCSD(T)": 93.3, "ωB97M-V in C-PCM": 74.0}}, "net_reaction": {"about": "That bond's reaction with the neutral reagent, between separate molecules in the continuum with no explicit water, each at 1 mol/L but for water, which is pure. Against eight measured equilibria, ωB97M-V's net reactions are 28 kJ/mol (109%) too favourable for the four in which HF replaces a borate's OH, and 6 (47%) off on average for the rest. Against the NBS tables (Wagman et al., J. Phys. Chem. Ref. Data 11, Suppl. 2, 1982), ωB97M-V in SMD hydrates a lone HF 14 kJ/mol (43%) too weakly, and a water 4 kJ/mol (16%) too strongly, which by itself makes the side with HF too high.", "smiles": "F + [GeH3][SiH2][GeH3] >> F[SiH2][GeH3] + [GeH4]", "free_energy_at_25_C_kJ_per_mol": {"ωB97M-V": -91.7, "PBE0-D3(BJ)": -72.5, "r²SCAN-D4": -87.4, "LC-ωPBE-D3(BJ)": -81.4, "CCSD(T)": -86.2, "ωB97M-V in C-PCM": -91.9}, "energy_without_thermal_terms_by_ωB97M-V_kJ_per_mol": -83.6}, "starts_in_the_search": 9402, "series": ["Si–GeH₃, with H or GeH₃ on the centre, in which what changes is the number of GeH₃ groups on the centre", "Si(GeH₃)–GeH₃, with H or OH on the centre, in which what changes is the number of OH groups on the centre", "Si(GeH₃)–GeH₃, with H or F on the centre, in which what changes is the number of F groups on the centre", "MH₂ with two M′H₃ groups, one of which leaves, in which what changes is the elements M and M′", "SiH₂(GeH₃)–GeH₃ with each etchant"], "structures_ang": {"the separate cluster": ["Ge -1.961 -0.333 0.190", "Si 0.163 0.576 0.803", "Ge 1.845 -0.081 -0.761", "H -2.370 0.162 -1.212", "H -1.897 -1.874 0.157", "H -3.062 0.081 1.189", "H 0.534 0.108 2.167", "H 0.075 2.062 0.844", "H 1.973 -1.617 -0.805", "H 3.225 0.506 -0.394", "H 1.476 0.410 -2.177"], "the reactants' complex": ["Ge 1.044 -1.698 -1.643", "Si -0.219 -1.837 0.381", "Ge 0.930 -0.802 2.201", "F -1.191 2.134 -0.310", "O -1.868 0.803 -2.429", "O 1.369 2.380 -0.632", "O -2.081 1.551 2.044", "H 0.362 -2.490 -2.780", "H 2.458 -2.279 -1.434", "H 1.193 -0.236 -2.113", "H -1.556 -1.219 0.191", "H -0.426 -3.275 0.709", "H 0.113 -0.912 3.507", "H 1.197 0.689 1.924", "H 2.288 -1.500 2.428", "H -1.041 0.420 -2.755", "H -1.604 1.307 -1.608", "H 1.662 1.505 -0.925", "H 0.384 2.280 -0.499", "H -1.714 1.769 1.140", "H -1.301 1.411 2.601"], "saddle 1": ["Ge 0.131 -1.433 -0.348", "Si 1.047 -0.043 1.370", "Ge 2.028 -1.799 2.782", "F 0.226 1.532 0.185", "O -2.424 1.868 0.249", "O 0.146 1.650 -2.423", "O -2.588 1.368 -2.564", "H 0.908 -1.251 -1.674", "H -1.350 -1.110 -0.646", "H 0.207 -2.939 0.006", "H 0.133 0.530 2.388", "H 2.305 0.692 1.087", "H 0.996 -2.820 3.354", "H 2.794 -1.297 4.047", "H 3.071 -2.703 2.054", "H -1.445 1.747 0.293", "H -2.624 1.699 -0.695", "H 0.234 1.603 -1.432", "H 0.591 0.851 -2.744", "H -2.785 0.429 -2.698", "H -1.600 1.425 -2.592"], "intermediate 1": ["Ge 1.170 -1.029 -0.291", "Si 0.702 1.314 -0.164", "Ge 3.053 1.974 -0.725", "F -1.152 0.910 0.280", "O -2.612 -0.565 -1.408", "O -3.343 -2.177 0.808", "O -1.614 -0.618 2.429", "H -0.031 -1.981 -0.076", "H 1.783 -1.378 -1.670", "H 2.241 -1.412 0.760", "H 0.145 2.022 -1.347", "H 0.745 2.004 1.153", "H 3.302 3.521 -0.744", "H 3.587 1.529 -2.127", "H 4.176 1.466 0.241", "H -2.048 0.008 -0.835", "H -1.983 -1.044 -1.970", "H -2.769 -1.718 1.459", "H -3.153 -1.696 -0.027", "H -1.407 -0.023 1.669", "H -0.792 -1.106 2.587"], "held point 1": ["Ge 1.698 -1.070 0.281", "Si -0.041 -1.378 -1.333", "Ge -1.894 -1.017 2.088", "F 0.702 -1.769 -2.750", "O 0.594 2.539 -0.126", "O 1.801 1.610 -2.443", "O -2.035 1.763 0.118", "H 2.047 -2.418 0.942", "H 2.960 -0.550 -0.443", "H 1.316 -0.066 1.381", "H -0.843 -0.174 -1.628", "H -0.923 -2.531 -1.035", "H -3.187 -1.742 2.695", "H -0.995 -2.341 2.084", "H -1.347 -0.506 3.503", "H -0.350 2.252 -0.044", "H 1.046 2.090 0.604", "H 1.361 1.917 -1.615", "H 2.465 0.974 -2.139", "H -2.357 1.512 -0.762", "H -2.017 0.904 0.623"], "intermediate 2": ["Ge 1.432 -1.147 0.976", "Si -0.514 -1.697 -0.290", "Ge -1.940 0.483 2.213", "F 0.117 -2.369 -1.694", "O -1.129 2.475 -0.443", "O 1.331 1.743 -1.429", "O 1.415 -0.310 -3.288", "H 1.515 -2.035 2.234", "H 2.708 -1.378 0.137", "H 1.409 0.327 1.424", "H -1.307 -0.580 -0.841", "H -1.334 -2.815 0.228", "H -1.368 -0.875 1.517", "H -1.187 0.171 3.592", "H -3.304 -0.232 2.658", "H -1.398 1.990 0.380", "H -1.141 3.411 -0.188", "H 0.452 1.985 -1.047", "H 1.884 1.534 -0.661", "H 1.355 0.402 -2.608", "H 1.005 -1.084 -2.868"], "held point 2": ["Ge 0.548 0.221 -2.031", "Si 1.099 2.453 -1.380", "Ge 0.902 -2.398 1.684", "F 1.509 3.264 -2.753", "O -2.228 0.842 0.354", "O 0.174 1.359 1.667", "O -2.140 -1.896 0.265", "H -0.885 0.170 -2.594", "H 1.524 -0.222 -3.142", "H 0.659 -0.752 -0.848", "H -0.030 3.216 -0.802", "H 2.291 2.538 -0.505", "H 2.147 -2.944 0.837", "H 1.370 -3.088 3.054", "H 1.618 -0.997 2.023", "H -0.669 1.174 1.193", "H -2.189 1.147 -0.565", "H -2.236 -0.146 0.293", "H 0.623 0.495 1.716", "H -1.274 -2.121 0.708", "H -2.814 -2.314 0.825"], "intermediate 3": ["Ge -1.381 -1.569 0.630", "Si 0.449 -1.283 2.144", "Ge 1.808 -0.135 -2.111", "F 0.259 -2.704 3.055", "O -0.677 2.233 -1.767", "O 0.845 0.623 1.077", "O -1.255 2.345 0.897", "H -0.920 -1.513 -0.841", "H -2.101 -2.921 0.847", "H -2.438 -0.457 0.815", "H 1.816 -1.549 1.653", "H 0.287 -0.324 3.257", "H 2.377 -1.493 -1.494", "H 3.151 0.254 -2.884", "H 1.109 -0.833 -3.366", "H -1.363 1.832 -2.324", "H 0.062 1.571 -1.772", "H 1.078 0.519 0.118", "H 0.087 1.266 1.085", "H -2.033 1.792 1.069", "H -1.161 2.347 -0.089"], "saddle 2": ["Ge -0.899 1.360 0.827", "Si 1.352 1.248 -0.001", "Ge -1.163 -0.978 -2.576", "F 2.027 1.096 1.651", "O 0.248 -2.680 0.921", "O 0.749 1.349 -1.825", "O 0.928 -0.963 3.014", "H -0.991 1.796 2.311", "H -1.759 2.357 0.011", "H -1.621 -0.004 0.726", "H 1.938 -0.059 -0.376", "H 2.103 2.509 -0.215", "H -2.704 -0.657 -2.689", "H -1.227 -2.164 -1.535", "H -0.966 -1.808 -3.903", "H 0.130 -0.602 3.429", "H -0.212 -2.179 0.228", "H -0.013 0.425 -2.164", "H 0.275 2.165 -2.057", "H 1.361 -0.187 2.593", "H 0.445 -2.026 1.630"], "the products' complex": ["Ge -0.999 0.919 1.106", "Si -0.860 0.105 -1.155", "Ge 2.746 -1.020 0.479", "F -0.515 1.847 -1.694", "O -1.271 -1.593 -0.715", "O -3.619 -1.816 0.610", "O 1.966 2.711 -1.153", "H -2.455 1.333 1.465", "H -0.133 2.166 1.420", "H -0.621 -0.149 2.166", "H -2.068 0.163 -2.020", "H 0.474 -0.252 -1.713", "H 3.267 -1.001 -0.968", "H 3.877 -1.458 1.427", "H 2.268 0.388 0.874", "H -0.585 -2.028 -0.186", "H 2.292 2.072 -0.502", "H -3.639 -1.039 1.188", "H 1.573 -2.009 0.593", "H -2.750 -1.742 0.131", "H 1.051 2.403 -1.353"], "saddle 3": ["Ge -1.086 2.849 0.700", "Si -1.801 0.718 -0.125", "Ge 0.595 -2.431 -1.760", "F -3.408 0.845 0.520", "O 1.571 -2.125 1.950", "O 0.065 0.477 -0.828", "O 1.906 0.538 1.203", "H -2.258 3.775 1.109", "H -0.238 3.625 -0.337", "H -0.191 2.697 1.956", "H -2.275 0.601 -1.526", "H -1.491 -0.509 0.644", "H -0.612 -3.276 -2.323", "H 1.086 -3.422 -0.628", "H 1.681 -2.749 -2.858", "H 1.373 -2.558 1.102", "H 1.691 -1.176 1.712", "H 0.284 -0.675 -1.242", "H 0.296 1.061 -1.570", "H 1.268 0.577 0.448", "H 1.544 1.158 1.854"]}, "run_times": ["search by a learned potential (OrbMol-v2) plus a model of solvation, 3 runs (10 to 21 atoms): 15 to 1,230 s each on 16 vCPUs (AMD EPYC, Intel Xeon).", "convergence of saddles, with the descents to their ends, by B3LYP-D4 in C-PCM water, in PySCF, 5 runs (21 atoms): 377 to 581 s each on 8 vCPUs (AMD EPYC, Intel Xeon).", "relaxation of the lowest candidates by B3LYP-D4 in C-PCM water, in PySCF, 5 runs (21 atoms): 219 to 459 s each on 8 vCPUs (AMD EPYC, Intel Xeon).", "vibrations by B3LYP-D4 in C-PCM water, in PySCF, 10 runs (21 atoms): 422 to 678 s each on 16 vCPUs (AMD EPYC, Intel Xeon).", "relaxation of the lowest candidates by B3LYP-D4 in C-PCM water, in PySCF, 5 runs (2 to 11 atoms): 12 to 149 s each on 4 vCPUs (AMD EPYC, Intel Xeon).", "vibrations by B3LYP-D4 in C-PCM water, in PySCF, 5 runs (2 to 11 atoms): 7 to 201 s each on 4 vCPUs (AMD EPYC, Intel Xeon).", "search by a learned potential (OrbMol-v2) plus a model of solvation, 3 runs (2 to 8 atoms): 11 to 27 s each on 4 vCPUs (AMD EPYC).", "def2-TZVPD single points in PySCF, in four functionals in SMD water, and in ωB97M-V also in C-PCM and a vacuum, 15 runs (2 to 21 atoms): 11 to 544 s each on 4 vCPUs (AMD EPYC, Intel Xeon)."]}